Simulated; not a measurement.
{"formula": "Th2O(PO4)2", "space_group": "Cmce", "property": "point defect", "of": {"defect": "C on O's site", "site": ["O", "16g", 0.167, 0.1822, 0.416]}, "method": {"name": "r²SCAN supercell at one k-point, searched from several starting structures in PBEsol, relaxed in VASP, given its energies by single points in our DFT code, corrected for its size, and set against HSE06's band edges", "program": "VASP 6.6.1 for the supercells' structures, with our DFT code for their energies, our DFT code for the band edges and the permittivity, and pydefect 0.10.1 for the correction", "known_error": "Twenty-four acceptors' levels were 0.26 eV from measured ones on average, and mostly too deep; formation energies were 0.5 eV off for Schottky and Frenkel pairs, nearly all in halides, and a like calculation of neutral oxygen vacancies was 0.8 eV off. All those tests but the oxygen vacancies' had VASP's energies for the supercells, and not our DFT code's. The cells weren't relaxed again in our DFT code, which would usually change the energies only slightly. A capture's relaxation and emission peak are more sensitive to that."}, "notes": ["The remaining notes are on the crystal's structure and ground state.", "The gap in r²SCAN is typically 20 to 30% too narrow, by our tests."], "caution": "Some of these results are doubtful; see the notes after them.", "values": {"host_band_gap_eV": 6.95, "stable_charges": [4, 2, 1, 0, -1, -2], "further_charges_may_be_stable": true, "transition_levels": [{"charges": "+4/+2", "above_valence_band_eV": 1.86, "below_conduction_band_eV": 5.09}, {"charges": "+2/+1", "above_valence_band_eV": 2.75, "below_conduction_band_eV": 4.2}, {"charges": "+1/0", "above_valence_band_eV": 3.4, "below_conduction_band_eV": 3.55}, {"charges": "0/-1", "above_valence_band_eV": 3.56, "below_conduction_band_eV": 3.39}, {"charges": "-1/-2", "above_valence_band_eV": 4.52, "below_conduction_band_eV": 2.43}], "formation_energy_with_fermi_level_at_valence_band_top_eV": {"+4": -5.14, "+3": -2.92, "+2": null, "+1": null, "0": 4.74, "-1": 8.29, "-2": 12.81}, "formation_energy_with_fermi_level_in_mid_gap_eV": 4.74, "growth_for_these_energies": {"favours_the_defect": "most", "chemical_potentials_from_elements_at_0_K_eV": {"C": 0.0, "O": -3.53}, "in_equilibrium_with": ["the phases into which the crystal would decompose, in its place", "elemental C", "elemental P", "solid ThO₂ from the Materials Project", "solid Th₄(PO₄)₄(P₂O₇) from the Materials Project"]}, "unpaired_electrons": {"+4": 0, "+2": null, "+1": null, "0": 2, "-1": 1, "-2": 0}}, "structure": {"cell": {"a": 7.219, "b": 9.266, "c": 12.915}, "sites": [["Th", "8f", 0, 0.2072, 0.0725], ["P", "8f", 0, 0.1104, 0.3595], ["O", "4a", 0, 0, 0], ["O", "8f", 0, 0.0519, 0.6236], ["O", "8f", 0, 0.1462, 0.2448], ["O", "16g", 0.167, 0.1822, 0.416]], "relaxed_in": "r²SCAN", "starting_structure": "a calculated one from the Materials Project"}, "ground_state": {"method": "r²SCAN", "program": "our DFT code", "energy_above_hull_meV_per_atom": 9, "magnetic_order": "none"}, "notes_on_the_results": {"notes": ["Charges from +4 to −2 were calculated, in a supercell of 104 atoms whose images lie 11.7 Å apart. There, at one mean-value k-point, away from Γ, VASP relaxed 26 defect structures with PBEsol, and then, with r²SCAN, the best at each charge that the defect held. A relaxation stops, often at its first step in the second functional, once it is predicted to gain under 4 meV more in the first or 8 meV in the second, and that gain is counted. One that runs out of steps may have up to 50 meV left. The size correction (after Kumagai and Oba) uses a static permittivity of 8.7 to 9.6 by axis. Of three sites it is on the one that is lowest at a charge of −2, by 1.22 and 3.47 eV in PBEsol. Its other charges were started only there, and on another site its levels may differ. Of the four sites that O has, only three were calculated.", "Aligned by the mean electrostatic potential, HSE06's valence-band top lies 0.79 eV below r²SCAN's, and its conduction-band bottom 0.38 eV above r²SCAN's, whose gap is 5.78 eV with the supercell's settings. These values leave out spin–orbit coupling, which narrows the ground state's gap by 0.10 eV. Unless it is said below, a deep level stays put while those edges move, so its depth changes by that edge's shift.", "The formation energies and levels are from single points in our DFT code with r²SCAN, at the same k-point, on the structures that VASP relaxed: the perfect cell's and the defect's at charges of +4, +3, +2, +1, 0, −1 and −2. The elements' energies are our DFT code's too, as the chemical potentials are. The structures, the spins, the orbitals that decide which states count and the relaxation that follows a capture are VASP's. So are r²SCAN's own gap and band edges above, and the energy by which the perfect crystal traps a carrier, which therefore compares only roughly with the energies here.", "The level (+4/+2) takes more than one electron at once (negative U), and there the charge +3 lies 0.35 eV higher.", "At a charge of −2, it has 1 P at 1.64 Å and 2 Th at 2.29 to 2.40 Å, where O had 1 P at 1.56 Å and 2 Th at 2.42 to 2.57 Å. At a charge of −1, with one unpaired electron and 72% of the atoms' spin on one C, it has 1 P at 1.68 Å and 2 Th at 2.40 to 2.55 Å, where O had 1 P at 1.56 Å and 2 Th at 2.42 to 2.57 Å. At a charge of 0, with two unpaired electrons and 71% of the atoms' spin on one C, it has 1 P at 1.73 Å and 1 Th at 2.52 Å, where O had 1 P at 1.56 Å and 1 Th at 2.42 Å. At a charge of +1, with one unpaired electron and 54% of the atoms' spin on one C, it has 1 O at 1.39 Å, where O had 1 P at 1.56 Å (of which 1 P is now 1.79 Å away), and lies 0.8 Å off the site, and one O atom has moved 1.2 Å towards the defect's site. At a charge of +2, it has 1 O at 1.27 Å, where O had 1 P at 1.56 Å (of which 1 P is now 1.83 Å away), and lies 0.8 Å off the site, and one O atom has moved 1.5 Å towards the defect's site.", "These energies put the crystal 9 meV per atom above its competing phases of other formulas, which is within the functional's error, so it is taken as level with them, which narrows the chemical potentials' range or fixes them.", "Much of the conduction-band bottom lies on Th, whose 5f levels r²SCAN misplaces, so the defect's levels are less sure than usual.", "O₂ is taken as no richer than at 1000 K and 1 bar, and all else is at 0 K. With the Fermi level near enough to the valence-band top, or less than 0.54 eV below the conduction-band bottom, its energy is below zero, so it would form until it had pushed the Fermi level back.", "The size correction reaches 2.6 eV, so the energy at a charge of +4 and +3 is less sure. The charge 0 is stable by only 0.08 eV, which is within this method's error, so it may not be stable at all. Its structure at a charge of +4 isn't described here, and may differ by bonds that are broken or made. No charge more positive than +4 was calculated, though it may reach one, so a level may be missing, and the formation energy too high. Each charge's spin was chosen at a k-point that splits degenerate levels, and in PBEsol unless another came close there, so a higher one may be the true one. Only the nearest neighbours are listed, so longer bonds may be left out. HSE06 often makes so wide a gap too narrow, by a few tenths of an eV or, in the widest, by over 2 eV, so levels may lie further from one edge or both than is given, and one just inside the true gap may be missed. The edges' error also passes into the formation energies of charged states, and of those with a shallow or localised carrier.", "With two or more holes, this defect may have a lower structure than the search found, since the atoms around it can then bond or move in more ways than were tried. So the values that this is likeliest to change aren't given, and the others are for the structures that were found."]}, "run_times": {"this_property": ["Our DFT code, r²SCAN single point (26 atoms, 24 k-points): 16 s on 4 vCPUs (Intel Xeon).", "Our DFT code, HSE06 single point (26 atoms, 16 k-points): 49 s on 16 vCPUs (AMD EPYC).", "Our DFT code, r²SCAN single point with band energies (26 atoms, 75 k-points, bands at 4 k-points): 6 s on 16 vCPUs (AMD EPYC).", "Our DFT code, r²SCAN DFPT Γ-point phonons, permittivity and Born charges with their ground state (26 atoms, 24 k-points, further k-points of its own for the field's response): 84 s on 16 vCPUs (Intel Xeon).", "pydefect, finite-size charge corrections, 30 runs: 2 to 5 s each on 4 vCPUs, summing to 65 s.", "Our DFT code, r²SCAN single point, 8 runs (104 atoms, 1 k-point): from 43 s (charged cell) to 2.3 min (spin-polarised, charged cell) on 4 vCPUs (Intel Xeon), summing to 10 min.", "Its runs, timed or not, include those on the perfect crystal, and any on an element, but not those behind its hull of competing phases."]}}